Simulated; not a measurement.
{"formula": "Eu2Cr2O7", "space_group": "C2/m", "property": "electric field gradients and quadrupole couplings", "method": {"name": "r²SCAN+U (U = 1 eV on Cr)", "program": "dft", "known_error": "In our tests on 74 crystals, none a known magnet or with a U, 83 quadrupole couplings lay typically 10% from the measured ones, but small ones can be far off, and in four salts with nearly degenerate d orbitals Fe's Mössbauer splittings were mostly 1.6 to 3 times too large."}, "notes": ["The gradients are for atoms at rest. Vzz is the tensor's principal value of largest size. A coupling is the size of eQVzz/h, for the isotope's tabulated quadrupole moment Q (Stone, IAEA, INDC(NDS)-0833, 2021). A site's number counts its element's sites in the structure's order.", "Spin–orbit coupling is left out, which can move the gradients at and beside Eu. In our tests it moved some heavy elements' by next to nothing, and Bi's in Bi₂Se₃ by over half.", "The gradients are those of the magnetic state, whose order, uneven filling of the orbitals or slight distortion can give a site a gradient or an asymmetry that the structure's symmetry forbids. Where it makes a site's atoms differ, the largest is given. An NQR line leaves out the hyperfine field of that order, which would split it.", "The remaining notes are on the crystal's structure and ground state.", "r²SCAN can make the volume of a compound of divalent Eu 5% too small. It also binds trivalent Eu too weakly, by about 0.6 eV for each Eu atom beyond its usual error, in our test against measurement.", "r²SCAN+U can choose the wrong magnetic order, or give one to a crystal that really has none."], "caution": "Some of these results are doubtful; see the notes after them.", "values": {"sites": {"Eu": {"Vzz_1e21_V_per_m2": null}, "Cr": {"Vzz_1e21_V_per_m2": 1.31, "asymmetry": 0.34, "isotope": "53Cr", "quadrupole_coupling_size_MHz": 4.75, "highest_NQR_line_MHz": 2.42}, "O1": {"Vzz_1e21_V_per_m2": 6.52, "asymmetry": 0.12, "Vzz_axis": "towards a neighbouring Cr", "isotope": "17O", "quadrupole_coupling_size_MHz": 4.04, "highest_NQR_line_MHz": 1.21}, "O2": {"Vzz_1e21_V_per_m2": 4.33, "asymmetry": 0.45, "Vzz_axis": "towards a neighbouring Cr", "isotope": "17O", "quadrupole_coupling_size_MHz": 2.68, "highest_NQR_line_MHz": 0.776}, "O3": {"Vzz_1e21_V_per_m2": 4.13, "asymmetry": 0.2, "Vzz_axis": "towards a neighbouring Cr", "isotope": "17O", "quadrupole_coupling_size_MHz": 2.56, "highest_NQR_line_MHz": 0.761}}}, "structure": {"cell": {"a": 7.256, "b": 9.51, "c": 4.947, "beta": 102.26}, "sites": [["Eu", "4g", 0, 0.3052, 0], ["Cr", "4i", 0.2232, 0, 0.4098], ["O", "2c", 0, 0, 0.5], ["O", "4i", 0.3875, 0, 0.7195], ["O", "8j", 0.2378, 0.1502, 0.2175]], "relaxed_in": "r²SCAN+U (U = 1 eV on Cr)", "starting_structure": "a calculated one from the Alexandria database"}, "ground_state": {"method": "r²SCAN+U", "program": "dft", "energy_above_hull_meV_per_atom": 125, "magnetic_order": "ferromagnetic"}, "notes_on_the_results": {"notes": ["In 10²¹ V/m², Vzz comes out as +16.7 (asymmetry 0.53) at Eu. That isn't given as a value, since the f shell isn't half full, and this calculation can't be relied on for which of its orbitals are filled.", "By Löwdin's projections, O1's p orbital along the axis of Vzz holds 1.51 electrons, and the two across it 1.71 each on average; O2's p orbital along the axis of Vzz holds 1.53 electrons, and the two across it 1.68 each on average; O3's p orbital along the axis of Vzz holds 1.53 electrons, and the two across it 1.68 each on average. These counts move charge from anions to cations, so they compare only between sites with like neighbours, and to about 0.03 electron. In our tests an imbalance of under 0.2 electron followed the gradient poorly.", "At Cr, a coarser mesh of k-points may change the gradient by up to a quarter, or by 0.04 × 10²¹ V/m² where it is small.", "The remaining notes are on the crystal's structure and ground state.", "Another structure of this formula, one built by analogy in space group I4_1/a, lies 55 meV per atom below the crystal.", "Its Eu has a moment of about 6 μB, which marks it as trivalent, or nearly so. The real trivalent ion has no moment in its ground state, since its orbital moment, which is left out here, cancels its spin. r²SCAN+U also puts its one empty majority-spin 4f level at or just above the Fermi level, which closes any real gap or makes it far too narrow.", "The electrons with a U may settle in several states, and this is the lowest that a search found in this cell.", "r²SCAN puts europium's filled 4f states too high, which often closes a gap, and then makes its magnetic order unreliable. In that functional the crystal's electrons nearly fill whole bands, so the real one may well be a semiconductor."]}, "run_times": {"this_property": ["r²SCAN+U single point with electric field gradients, 2 runs (11 atoms, spin-polarised): 1.8 min (540 k-points) and 3.0 min (1,296 k-points) on 16 vCPUs (Intel Xeon).", "r²SCAN+U single point (11 atoms, 720 k-points, spin-polarised): 2.6 min on 16 vCPUs (Intel Xeon).", "Together these used 2.0 vCPU-hours."]}}